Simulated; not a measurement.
{"material": "amorphous Si₅₈Mg₄₂ oxide", "nominal_atomic_percent": {"Mg": 16.28, "O": 61.24, "Si": 22.48}, "how_its_cells_were_made": "The learned potential PET-MAD-S 1.6 cooled 6 melts of about 98 atoms (starting temperature 3600 to 4200 K) at 78 to 93 K/ps, with its pressure corrected to DFT's, to 45% of their starting temperature, and then to 300 K in a few ps. VASP, in r²SCAN+rVV10 without spin, then relaxed each glass's atoms and volume at 0 K. Springs kept the hot anions from pairing. So fast a quench leaves more disorder than a real glass has, and the composition may really crystallise or unmix.", "cell": "Number 1 of 6. One cell's values scatter about the glass's.", "atoms_in_the_cell": {"Mg": 16, "O": 60, "Si": 22}, "structure": {"method": "A learned potential's quench, last relaxed in r²SCAN+rVV10 by our DFT code.", "cubic_cell_side_angstrom": 10.633, "positions_angstrom": {"Mg": [[9.03, 0.76, 4.46], [1.37, 1.09, 0.22], [2.86, 3.51, 3.81], [9.45, 3.47, 6.69], [9.1, 0.18, 1.63], [7.91, 8.84, 6.43], [5.66, 4.33, 3.98], [4.97, 0.1, 5.81], [2.83, 10.49, 7.97], [9.9, 8.2, 3.89], [5.07, 7.18, 2.24], [0.79, 6.12, 5.05], [1.5, 1.76, 6.32], [5.61, 1.81, 2.38], [7.64, 8.18, 1.58], [8.85, 2.89, 10.21]], "O": [[6.16, 2.78, 9.23], [7.68, 5.8, 7.04], [3.77, 6.0, 1.5], [8.91, 2.6, 5.03], [2.18, 5.51, 7.14], [6.6, 9.74, 5.38], [8.63, 6.34, 1.63], [9.85, 5.21, 5.81], [1.78, 4.49, 9.55], [3.35, 7.88, 3.39], [3.33, 7.37, 5.86], [3.01, 0.26, 9.9], [9.57, 8.78, 2.01], [1.47, 8.48, 1.63], [9.9, 8.48, 7.69], [6.38, 6.71, 0.88], [4.34, 3.94, 10.52], [2.17, 1.33, 1.91], [1.68, 7.89, 8.1], [6.96, 2.96, 3.21], [0.6, 8.13, 5.43], [3.43, 1.42, 6.75], [7.75, 4.27, 0.26], [9.45, 10.0, 5.72], [3.78, 9.58, 1.54], [4.09, 7.15, 8.33], [1.13, 10.48, 6.95], [4.23, 3.71, 7.86], [6.54, 7.93, 7.97], [4.93, 9.07, 9.88], [10.41, 0.75, 3.09], [7.63, 9.54, 0.28], [0.68, 3.36, 7.35], [0.1, 5.21, 0.87], [7.6, 4.9, 4.6], [9.44, 4.07, 2.85], [2.46, 5.42, 4.32], [0.21, 2.71, 10.6], [8.02, 1.41, 0.44], [0.02, 10.37, 0.32], [8.44, 7.46, 5.11], [4.4, 3.36, 5.2], [6.95, 0.4, 8.79], [8.13, 6.53, 9.59], [5.91, 5.41, 8.88], [10.56, 6.42, 3.33], [4.45, 3.55, 2.5], [5.5, 0.62, 0.5], [7.77, 0.09, 3.17], [10.63, 7.83, 10.22], [8.42, 2.53, 8.06], [10.6, 5.88, 8.37], [2.04, 10.11, 3.68], [5.97, 1.89, 6.79], [5.04, 6.15, 4.09], [4.45, 9.59, 7.37], [1.66, 2.06, 4.43], [5.2, 0.41, 3.77], [2.22, 3.88, 1.42], [6.27, 8.62, 2.9]], "Si": [[4.22, 10.24, 0.14], [2.63, 9.07, 2.58], [4.47, 2.69, 6.63], [8.29, 3.55, 3.86], [1.13, 4.73, 8.11], [7.04, 0.29, 10.46], [3.77, 4.46, 1.3], [7.07, 6.4, 8.39], [0.1, 9.3, 6.44], [8.43, 5.94, 5.59], [0.1, 8.86, 0.85], [0.16, 7.49, 8.67], [5.16, 4.02, 9.17], [2.84, 6.99, 7.34], [1.38, 0.96, 3.24], [7.62, 5.82, 0.4], [9.9, 5.51, 2.22], [1.05, 4.05, 0.32], [3.55, 6.61, 4.41], [6.45, 9.97, 3.76], [5.02, 8.49, 8.38], [6.95, 1.9, 8.14]]}}, "density": {"method": "The volume that VASP's r²SCAN+rVV10 gave after the learned potential's quench.", "known_error": "It was 4% from the measured density (root mean square) in 45 oxide glasses and dense films.", "g_per_cm3": 2.72}, "thermal_conductivity": {"method": "Calculated by the harmonic theory of Allen and Feldman, in r²SCAN+rVV10 without spin, by our plane-wave PAW DFT code. That relaxed the cell's atoms again at its volume, to 0.003 eV/Å, and found its force constants by perturbation theory, at 500 eV and Γ. They were interpolated to 4×4×4 wavevectors, with the long-ranged forces of the Born charges. A mode's diffusivity sums its couplings to the others by the heat flux, and we gave that sum's delta function a Gaussian's standard deviation of 1.5 meV, which is four spacings of the lower half of the modes. The modes have Bose–Einstein statistics, and the structure is frozen at every temperature. Anharmonicity, the long free paths of sound waves, any electrons' heat and a film's interfaces are left out.", "known_error": "It usually reads low, and it failed its check on films. For about 55 bulk oxide glasses at room temperature, it gave a median 0.8 of the measured value, and 0.65 to 1.1 for eight in ten. About a quarter of those were measured as diffusivities, which we multiplied by our own heat capacities. For 19 oxide and nitride films the median was 0.8 too, but that range was 0.5 to 1.6, and it predicted the changes between one laboratory's films no better than assuming none. In–Zn and In–Ga–Zn oxides read 0.45 to 0.75, and no oxide of Hf or Zr could be checked. Other temperatures are nearly unchecked, and the cold values can be much lower still, as Si₃N₄'s was at 100 K.", "at_300_k_w_per_m_k": 1.09, "along_x_y_and_z_at_300_k_w_per_m_k": [1.03, 0.987, 1.25], "by_temperature_w_per_m_k": {"100 K": 0.514, "150 K": 0.743, "200 K": 0.9, "250 K": 1.01, "300 K": 1.09, "400 K": 1.19, "500 K": 1.25, "600 K": 1.29}}, "dielectric_response": {"method": "Perturbation theory in r²SCAN+rVV10 by our DFT code, on a shifted 2×2×2 mesh, with the ions' part from the harmonic modes at Γ. One soft mode can dominate that part in a cell.", "known_error": "These weren't themselves checked against measurements. In 356 oxide cells both constants were a median 2% above those of a method in VASP, whose static constant erred by about 25% against measured oxides. That one was 1.6 to 1.8 times too high for five of nine films with much La or Zr, and only 0.4 to 0.6 of the four highest measured constants, those of Nb₂O₅, SrTa₂O₆, LaLuO₃ and a bismuth borate.", "electronic_dielectric_constant": 2.5, "static_dielectric_constant": 6.06, "mean_born_charges_e": {"Mg": 2.02, "O": -1.68, "Si": 3.11}}, "run_times": ["r²SCAN+rVV10 relaxation, perturbation theory with a field and Allen–Feldman sums in our DFT code (98 atoms): 401 s on 16 vCPUs (AMD EPYC)."]}